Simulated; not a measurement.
{"formula": "YbPtSb", "space_group": "F-43m", "property": "surface energy and work function", "of": {"face": "(1 0 0)", "terminations": ["YbSb, with Pt at 1.64 Å beneath it as cut", "Pt, with YbSb at 1.64 Å beneath it as cut"]}, "method": {"name": "r²SCAN on a slab", "program": "dft"}, "notes": ["The slab's two sides differ, so its energy and stress are their means, and any pair of numbers is in the order of the terminations.", "The slab is bare and stoichiometric. A learned potential (PET-OMat) chose its cut and starting positions, from which r²SCAN relaxed it, with its middle held.", "The values leave out spin–orbit coupling.", "The remaining notes are on the crystal's structure and ground state.", "r²SCAN binds trivalent Yb too weakly, by about 0.6 eV for each Yb atom beyond its usual error, and divalent YbCl₂ by 0.4, in our tests against measurement. It also puts Yb's filled 4f levels too high, which narrows the gap of a compound of divalent Yb or closes it.", "r²SCAN can give a metal moments that are too large, or that the real one lacks, and can choose the wrong order."], "caution": "Some of these results are doubtful; see the notes after them.", "values": {"mean_surface_energy_J_per_m2": null, "work_function_eV": null}, "structure": {"cell": {"a": 6.568}, "sites": [["Yb", "4a", 0, 0, 0], ["Pt", "4c", 0.25, 0.25, 0.25], ["Sb", "4b", 0.5, 0.5, 0.5]], "relaxed_in": "r²SCAN", "starting_structure": "a calculated one from the Materials Project", "slab": {"atoms": 24, "thickness_A": 13.1, "surface_cell": {"a": 4.65, "b": 9.28, "gamma": 90.0}}}, "ground_state": {"method": "r²SCAN", "program": "dft", "energy_above_hull_meV_per_atom": 5, "magnetic_order": "antiferromagnetic", "kind_of_order_is_decided_in_this_method": false}, "notes_on_the_results": {"notes": ["Those differ slightly, which adds to the error of any difference between the runs, and can by itself fail a check.", "The slab, or the cell that it's set against, may not have kept the crystal's state of spins and orbitals. So its figures are unreliable, and none is given as a value.", "The cut breaks 9.3 Pt–Sb (2.84 Å), 9.3 Yb–Pt (2.84 to 2.85 Å) and 9.3 Yb–Sb (3.28 to 3.29 Å) bonds per nm², for the two new faces together.", "The remaining notes are on the crystal's structure and ground state.", "The crystal lies 5 meV per atom above another structure of this formula, one built by analogy with a form of CaPtSb, in space group Pnma.", "The magnetic order is undecided, since the states that were compared may fill their orbitals differently."], "on_the_method": {"known_error": "None applies, since it gives no value."}}, "run_times": {"this_property": ["The learned potential PET-OMat, first guess at the structure, which DFT may not use (6 atoms): 12 s on 4 vCPUs (Intel Xeon).", "The learned potential PET-OMat, screening and relaxations of candidate slabs, 3 runs (at most 96 atoms): from 25 s (1 face) to 1.7 min (8 faces) on 16 vCPUs (AMD EPYC), summing to 2.6 min.", "r²SCAN relaxation in a fixed cell, 2 runs (spin-polarised, cell with vacuum): 6.6 min (30 atoms, 25 k-points, 6 steps) and 10 min (48 atoms, 16 k-points, 5 steps) on 16 vCPUs (Intel Xeon).", "r²SCAN single point, 5 runs (spin-polarised): from 74 s (6 atoms, 1,372 k-points) to 16 min (48 atoms, 36 k-points, cell with vacuum) on 16 vCPUs (Intel Xeon), summing to 38 min.", "r²SCAN relaxation in a fixed cell, with its SCF unconverged, 2 runs (spin-polarised, cell with vacuum): 4.2 min (12 atoms, 64 k-points) and 34 min (24 atoms, 32 k-points) on 16 vCPUs (Intel Xeon).", "r²SCAN relaxation in a fixed cell (12 atoms, 64 k-points, spin-polarised, cell with vacuum, 5 steps): 18 min on 16 vCPUs (Intel Xeon).", "r²SCAN relaxation in a fixed cell (24 atoms, 32 k-points, spin-polarised, cell with vacuum, 6 steps): 2.6 h on 32 vCPUs (Intel Xeon).", "r²SCAN single point, 2 runs (spin-polarised): 17 min (12 atoms, 144 k-points, cell with vacuum) and 32 min (6 atoms, 1,296 k-points) on 16 vCPUs (Intel Xeon).", "r²SCAN single point (24 atoms, 72 k-points, spin-polarised, cell with vacuum): 2.4 h on 32 vCPUs (Intel Xeon).", "r²SCAN single point, with its SCF unconverged (24 atoms, 72 k-points, spin-polarised, cell with vacuum): 89 min on 16 vCPUs (Intel Xeon).", "Together these used 228 vCPU-hours.", "These runs were for 4 cuts of its faces together."]}}